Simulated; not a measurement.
{"formula": "ScMg2Ga3", "space_group": "P4/mmm", "property": "Bader charges", "method": {"name": "r²SCAN, with Bader's analysis of the density", "program": "our DFT code", "known_error": "In our tests on over 100 crystals, our DFT code's and VASP's mean charges of an element differed by 0.01 e in the median, and by about 0.3 e at most, in perchlorates, where our DFT code's match a calculation with all the electrons."}, "notes": ["A Bader charge is not an oxidation state: in a salt it's usually smaller, and in an alloy it also counts how the atoms share the space.", "Our own script averages the atoms' charges, and gives any maximum of the density on a bond between two like atoms of a non-metal or metalloid to those atoms.", "Electrons between the atoms, as in an electride, count as an atom's unless the density has a maximum there.", "The remaining notes are on the crystal's structure and ground state.", "r²SCAN can give a metal moments that are too large, or that the real one lacks, and can choose the wrong order."], "caution": "The crystal's structure or ground state is in some doubt; see the notes after the results.", "values": {"mean_charges_e": {"Sc": 1.32, "Mg": 1.55, "Ga": -1.47}, "mean_basin_volumes_Å3": {"Sc": 12.5, "Mg": 6.4, "Ga": 28.5}}, "structure": {"cell": {"a": 3.15, "c": 11.172}, "sites": [["Sc", "1a", 0, 0, 0], ["Mg", "2g", 0, 0, 0.3337], ["Ga", "1d", 0.5, 0.5, 0.5], ["Ga", "2h", 0.5, 0.5, 0.1685]], "relaxed_in": "r²SCAN", "starting_structure": "a calculated one from the Alexandria database"}, "ground_state": {"method": "r²SCAN", "program": "our DFT code", "energy_above_hull_meV_per_atom": 104, "magnetic_order": "antiferromagnetic", "kind_of_order_is_decided_in_this_method": false}, "notes_on_the_results": {"notes": ["The remaining notes are on the crystal's structure and ground state.", "The magnetic order is undecided, since the lowest states are too close to rank with confidence."]}, "run_times": {"this_property": ["Our DFT code, r²SCAN single point with Bader charges (12 atoms, 484 k-points, spin-polarised): 16 s on 16 vCPUs (AMD EPYC)."]}}